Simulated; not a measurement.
{"formula": "Y2Cu2In3", "space_group": "C2/m", "property": "relaxed structure and formation energy", "method": {"name": "r²SCAN", "program": "dft", "known_error": "On alloys and other crystals with few anions or none in our tests, it missed measured formation enthalpies by 0.05 eV per atom and volumes by 1.5% on average. Its competing phases and elements may have used any of our builds. Put on one zero, their energies agreed within 0.13 meV per atom in nine of ten, but about one magnetic run in fifty ended in another state."}, "notes": ["A learned potential took the relaxation's first steps, and DFT finished it. No distortion of lower symmetry was looked for, except any that an order of spins or orbitals brings, so the crystal may be unstable against one.", "The hull is built from a list of measured and predicted phases of these elements, in the same method. Most of those were relaxed by a learned potential and then loosely by DFT, which in a few left the potential's cell as it was.", "In our tests the cohesive energies of 22 transition metals missed by 0.4 eV per atom on average, and a compound carries its elements' errors in proportion.", "The states at the Fermi level are averaged over about 0.1 eV.", "A label such as In1 counts that element's sites, in the structure's order.", "The formation energy is relative to hcp Y (ferromagnetic in r²SCAN, unlike the real metal; the moments lower that metal by about 40 meV per Y atom), fcc Cu and tetragonal In.", "Our list of phases has no other structure of this formula, so none was compared."], "structure": {"cell": {"a": 10.661, "b": 4.25, "c": 7.308, "beta": 115.32}, "sites": [["Y", "4i", 0.3546, 0, 0.2081], ["Cu", "4i", 0.3504, 0, 0.7908], ["In", "2a", 0, 0, 0], ["In", "4i", 0.1244, 0, 0.446]], "relaxed_in": "r²SCAN", "before_relaxation": {"source": "a calculated one from the Alexandria database", "space_group": "C2/m", "cell": {"a": 10.69, "b": 4.286, "c": 7.39, "beta": 114.88}, "sites": [["Y", "4i", 0.3541, 0, 0.2069], ["Cu", "4i", 0.3488, 0, 0.7926], ["In", "2a", 0, 0, 0], ["In", "4i", 0.124, 0, 0.4462]]}}, "values": {"formation_energy_eV_per_atom": -0.422, "energy_above_hull_meV_per_atom": 64, "cohesive_energy_eV_per_atom": 3.74, "band_gap_eV": 0.0, "states_at_fermi_level_per_eV_per_atom": 0.35, "unenhanced_sommerfeld_coefficient_mJ_per_K2_per_mol_of_atoms": 0.84, "density_g_per_cm3": 7.21, "volume_Å3_per_atom": 21.38, "magnetic_order": "none", "dimensions_of_bonding": 3, "is_polar": false, "nearest_neighbours_Å": {"Cu–In": 2.64, "Y–Cu": 3.03}, "neighbours": {"Y": "4 Cu (1 at 3.03, 2 at 3.05 and 1 at 3.14 Å), 8 In at 3.24 to 3.56 Å and 2 Y at 3.60 Å", "Cu": "5 In (1 at 2.64, 2 at 2.70 and 2 at 2.82 Å) and 4 Y (1 at 3.03, 2 at 3.05 and 1 at 3.14 Å)", "In1": "4 Cu at 2.70 Å, 2 In at 2.95 Å and 6 Y (4 at 3.35 and 2 at 3.42 Å)", "In2": "3 Cu (1 at 2.64 and 2 at 2.82 Å), 4 In (1 at 2.95, 1 at 3.07 and 2 at 3.24 Å) and 5 Y (2 at 3.24, 2 at 3.40 and 1 at 3.56 Å) [distorted cuboctahedron]"}, "shortest_distances_of_other_pairs_Å": {"Cu–Cu": 3.34}, "lowest_mixture_of_other_formulas": [{"formula": "Y3In5", "space_group": "Pnma", "share_of_atoms": 0.571, "formation_energy_eV_per_atom": -0.621, "structure_is_from": "the Materials Project"}, {"formula": "YCu4In", "space_group": "F-43m", "share_of_atoms": 0.429, "formation_energy_eV_per_atom": -0.304, "structure_is_from": "the Materials Project"}], "energy_above_that_mixture_meV_per_atom": 64}, "notes_on_the_results": {"notes": ["No lower state came from starting with parallel or opposed spins."]}, "run_times": {"relaxation_and_ground_state": ["The learned potential PET-MAD, first guess at the structure, which DFT may not use (7 atoms): 14 s on 4 vCPUs (AMD EPYC).", "r²SCAN single point, 7 runs (7 atoms): from 10 s (240 k-points, light settings) to 22 s (240 k-points, spin-polarised, light settings) on 4 vCPUs (AMD EPYC), summing to 2.0 min.", "r²SCAN single point, 5 runs: from 8 s (7 atoms, 672 k-points) to 22 s (14 atoms, 120 k-points, spin-polarised, light settings) on 16 vCPUs (AMD EPYC), summing to 78 s.", "r²SCAN relaxation, 2 runs (7 atoms): 9 s (672 k-points, 4 steps) and 10 s (288 k-points, 6 steps) on 16 vCPUs (AMD EPYC).", "r²SCAN single point with band energies (7 atoms, 288 k-points, bands at 424 k-points): 8 s on 16 vCPUs (AMD EPYC).", "Together these used 37 vCPU-minutes."]}}